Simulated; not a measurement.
{"formula": "La3CSb", "space_group": "P6_3/mmc", "property": "magnetic moments under pressure", "method": {"name": "r²SCAN+rVV10, from cells of slightly less and more volume with the shape and atoms relaxed, at 0 K", "program": "dft", "known_error": "In our tests of r²SCAN on three strongly magnetic metals, the net moment's fall with pressure was within 12% of the measured one in two of them, but three times too small in YFe₂, and in 29 crystals whose d ln m/d ln V was 1 or more, another meta-GGA found no magnetic order in half, and typically differed by a factor of two in the rest."}, "notes": ["The values leave out spin–orbit coupling."], "caution": "The crystal's structure or ground state is in some doubt; see the notes after the results.", "structure": {"cell": {"a": 7.074, "c": 6.229}, "sites": [["La", "6h", 0.8349, 0.6698, 0.25], ["C", "2a", 0, 0, 0], ["Sb", "2c", "1/3", "2/3", 0.25]], "relaxed_in": "r²SCAN+rVV10", "starting_structure": "a calculated one from the Alexandria database"}, "values": {"log_moment_slope_with_log_volume": 5.21, "hydrostatic_bulk_modulus_GPa": 48.3}, "ground_state": {"method": "r²SCAN+rVV10", "program": "dft", "energy_above_hull_meV_per_atom": 0, "magnetic_order": "ferromagnetic", "kind_of_order_is_decided_in_this_method": false}, "notes_on_the_results": {"notes": ["With 2% less and more volume (steps of 0.02 in ln V), and the shape and atoms relaxed, in the same magnetic order, the pressure changes by +1.00 and −0.93 GPa, which is a bulk modulus of 48.3 GPa. Each 1% of volume changes a by 0.30% and c by 0.39%.", "The integral of the spin density's size, which is 0.21 μB per atom, changes by −10.38% when squeezed and by +10.45% when stretched, so d ln m/d ln V is 5.21. The net moment changes by −0.095 and +0.097 μB per formula unit.", "The remaining notes are on the crystal's structure and ground state.", "The magnetic order is undecided, since a rougher run with opposed spins, which are slight within the atomic spheres, ended near or below parallel spins and wasn't followed up. DFT often gives a metal weak moments that the real one lacks, so this one's may not be real."]}, "run_times": {"this_property": ["r²SCAN+rVV10 relaxation in a fixed cell, 5 runs (10 atoms, 392 k-points, spin-polarised): from 28 s (1 step) to 52 s (3 steps) on 16 vCPUs (Intel Xeon), summing to 3.7 min."]}}